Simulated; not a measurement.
{"formula": "SrCu2O2", "space_group": "I4_1/amd", "property": "surface energy and band edges", "of": {"face": "(1 0 1)", "termination": "half a plane of Cu, with SrO at 0.60 Å beneath it as cut"}, "method": {"name": "r²SCAN on a slab", "program": "dft", "known_error": "In our r²SCAN tests on ten faces, ionisation energies were 0.8 eV too low on average and up to 1.7 (MgO and ZnO), and seven faces' affinities 0.4 eV off on average and up to 1.2; the surface energy is untested."}, "notes": ["The band edges are the crystal's own, and leave out the face's states in the gap.", "The cut leaves half of one plane on each side, and a face that ends in a whole plane can have very different values.", "The cut breaks 13.1 Sr–O (2.45 to 2.73 Å), 3.3 Cu–Cu (2.73 Å) and 3.3 Cu–O (1.83 Å) bonds per nm², for the two new faces together.", "The Cu–Cu pairs were taken for bonds by their distances alone. Here those atoms are at most weakly bonded to each other, so those pairs are better read as contacts.", "The slab is bare and stoichiometric. A learned potential (PET-OMat) chose its cut and starting positions, from which r²SCAN relaxed it, with its middle held. A reconstruction may have been missed.", "The remaining notes are on the crystal's structure and ground state.", "r²SCAN binds monovalent Cu in oxides too weakly against divalent Cu and the metal, by about 0.1 eV for each Cu atom in our test against measurement. So it makes Cu₂O unstable against CuO and Cu, though the real one is stable.", "r²SCAN puts Cu's and Ag's filled d levels too high, so such a compound's gap is typically 0.8 to 1.5 eV too narrow, and can close."], "caution": "Some of these results are doubtful; see the notes after them.", "structure": {"origin_choice": 2, "cell": {"a": 5.458, "c": 9.796}, "sites": [["Sr", "4a", 0, 0.75, 0.125], ["Cu", "8d", 0, 0, 0.5], ["O", "8e", 0, 0.25, 0.1251]], "relaxed_in": "r²SCAN", "starting_structure": "a calculated one from the Materials Project", "slab": {"atoms": 100, "thickness_A": 23.8, "surface_cell": {"a": 6.24, "b": 9.92, "gamma": 98.5}}}, "values": {"surface_energy_J_per_m2": 1.04, "ionisation_energy_eV": 3.16, "electron_affinity_eV": 1.04, "gap_at_face_eV": 1.22, "filled_surface_states_above_valence_top_eV": 0.22, "empty_surface_states_below_conduction_bottom_eV": 0.68, "tensile_surface_stress_averaged_over_directions_N_per_m": 0.7, "outer_atoms_move_out_from_slab_middle_A": {"Cu": -0.89}}, "ground_state": {"method": "r²SCAN", "program": "dft", "energy_above_hull_meV_per_atom": 29, "magnetic_order": "none"}, "notes_on_the_results": {"notes": ["A calculation of the band edges in HSE06 failed.", "Another cut of this face, which the learned potential puts about as low or lower, wasn't calculated to the end or failed a check."]}, "run_times": {"this_property": ["The learned potential PET-OMat, first guess at the structure, which DFT may not use (10 atoms): 8 s on 4 vCPUs (Intel Xeon).", "The learned potential PET-OMat, screening and relaxations of candidate slabs, 3 runs (at most 128 atoms): from 81 s (1 face) to 8.5 min (12 faces) on 16 vCPUs (Intel Xeon), summing to 12 min.", "r²SCAN relaxation in a fixed cell, 6 runs (cell with vacuum): from 68 s (40 atoms, 6 k-points, 5 steps) to 21 min (100 atoms, 9 k-points, 4 steps) on 16 vCPUs (AMD EPYC), summing to 43 min.", "r²SCAN single point, 7 runs: from 5 s (10 atoms, 108 k-points) to 2.7 min (60 atoms, 4 k-points, cell with vacuum) on 4 vCPUs (AMD EPYC), summing to 6.5 min.", "r²SCAN single point, 9 runs: from 13 s (10 atoms, 1,400 k-points) to 4.3 min (50 atoms, 100 k-points, cell with vacuum) on 16 vCPUs (AMD EPYC), summing to 17 min.", "r²SCAN single point with band energies, 3 runs (cell with vacuum): from 4.8 min (60 atoms, 12 k-points, bands at 18 k-points) to 14 min (100 atoms, 9 k-points, bands at 16 k-points) on 16 vCPUs (AMD EPYC), summing to 28 min.", "r²SCAN single point with band energies (10 atoms, 75 k-points, bands at 1 k-point): 2 s on 4 vCPUs (AMD EPYC).", "HSE06 single point, 3 runs: from 16 s (10 atoms, 75 k-points) to 68 min (60 atoms, 4 k-points, cell with vacuum) on 16 vCPUs, summing to 79 min.", "HSE06 single point, unfinished (60 atoms, 4 k-points, cell with vacuum): 5.0 h on 16 vCPUs (AMD EPYC).", "Together these used 128 vCPU-hours.", "These runs were for 4 cuts of its faces together."]}}